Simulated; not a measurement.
{"formula": "KCd2MoF8", "space_group": "P2/m", "property": "magnetic ordering temperature, exchange couplings and magnons", "method": {"name": "r²SCAN+U (U = 2.7 eV on Mo) fit to collinear orders' energies, with a classical Monte Carlo", "program": "The DFT code and UppASD 6.0.2", "known_error": "On oxides and fluorides with a U it was mostly too low, and came within a quarter of the measured ordering temperature for 7 of 9 in our first test but only 1 of 11 in a second, where it gave 0.1 to 2 times the measured one, and it was far too high for a ferromagnetic iodide."}, "notes": ["These values belong to the calculated collinear order, which may well not be the real one, and another order would have others.", "The couplings are from the energies of collinear orders, with the relaxed crystal held. 14 runs were made, in cells of up to 24 atoms. The k-meshes have 30 to 36 points.", "The model leaves out anisotropy, which can hold a collinear order against a small gain.", "The Curie–Weiss temperature is much rougher than an ordering temperature, and can have the wrong sign where couplings compete.", "A coupling's neighbours are the number of such pairs that an atom of its first site has, on average.", "With the same couplings, quantum spins S would have mean-field and Curie–Weiss temperatures (S + 1)/S times as large as these classical ones.", "With a U the couplings and magnons may still be too strong. Classical spins order too low, which can hide that in the temperature.", "The remaining notes are on the crystal's structure and ground state.", "The gap in r²SCAN+U may be too narrow, but a U on Mo or W can also open a gap in a crystal that is really a metal.", "r²SCAN+U can choose the wrong magnetic order, or give one to a crystal that really has none."], "caution": "Some of these results are doubtful; see the notes after them.", "values": {"curie_temperature_K": null, "mean_field_temperature_K": null, "curie_weiss_temperature_K": 0.66, "model_keeps_the_order": false, "magnon_bandwidth_meV": null, "mean_spins_with_what_they_induce_μB": {"Mo": 3.0}, "chief_couplings": [{"pair": "Mo–Mo", "distance_Å": 4.95, "neighbours": 2, "J_meV": -0.07}, {"pair": "Mo–Mo", "distance_Å": 5.21, "neighbours": 2, "J_meV": 0.18}, {"pair": "Mo–Mo", "distance_Å": 7.18, "neighbours": 2, "J_meV": -0.03}, {"pair": "Mo–Mo", "distance_Å": 7.19, "neighbours": 2, "J_meV": -0.01}, {"pair": "Mo–Mo", "distance_Å": 8.73, "neighbours": 4, "J_meV": 0.0}, {"pair": "Mo–Mo", "distance_Å": 8.88, "neighbours": 4, "J_meV": 0.0}]}, "structure": {"cell": {"a": 4.949, "b": 7.195, "c": 5.211, "beta": 90.16}, "sites": [["K", "1a", 0, 0, 0], ["Cd", "2l", 0.5, 0.2497, 0.5], ["Mo", "1b", 0, 0.5, 0], ["F", "2m", 0.4057, 0, 0.7288], ["F", "2n", 0.3262, 0.5, 0.7396], ["F", "4o", 0.1555, 0.2972, 0.2366]], "relaxed_in": "r²SCAN+U (U = 2.7 eV on Mo)", "starting_structure": "a calculated one from the Alexandria database"}, "ground_state": {"method": "r²SCAN+U", "program": "dft", "energy_above_hull_meV_per_atom": 59, "magnetic_order": "ferromagnetic", "kind_of_order_is_decided_in_this_method": false}, "notes_on_the_results": {"notes": ["They are fitted to E = −Σ J e·e over pairs of unit vectors, so a positive J favours parallel spins. There are 6 couplings, out to 8.9 Å, which take in those of longer bonds. The fit has no separate term for one bond within that reach, at 7.20 Å, so its coupling is either missing or taken in by others. The fit misses the energies by 0.00 meV per spin, where those energies span 0.51 meV per spin. One of the orders lies 0.20 meV per spin below the calculated order.", "All of one atom's couplings add up to: Mo +0.17 meV.", "Cooled in UppASD, the model ends in another collinear order, 0.20 meV per spin below this order. That gain is 69.8% of the cooled state's energy. In that state the Mo–Mo pairs at 4.95 Å that are parallel in this order have a mean cosine of −1.00, and the Mo–Mo pairs at 7.18 Å that are parallel in this order have a mean cosine of −1.00.", "In a classical Monte Carlo (UppASD) the cooled state orders at 1.2 K, against 2.2 K in mean field. Since that state isn't the collinear order that was calculated, neither of its temperatures is given as a value.", "The remaining notes are on the crystal's structure and ground state.", "The magnetic order is undecided, since the lowest states are too close to rank with confidence.", "The gap depends on the order: in r²SCAN+U and on the same k-points, another state, with opposed spins and no net moment, has a gap that is 0.06 eV wider."]}, "run_times": {"this_property": ["r²SCAN+U single point, 14 runs (24 atoms, spin-polarised): from 8 s (30 k-points) to 24 s (36 k-points) on 16 vCPUs, summing to 3.2 min.", "UppASD, classical Heisenberg Monte Carlo temperature scan with the model's ground state (1 spin and 8 couplings per cell, supercells of some thousands of spins): 31 s on 16 vCPUs (AMD EPYC).", "Together these used 60 vCPU-minutes."]}}